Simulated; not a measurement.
{"formula": "Na3Pu2SbTe6", "space_group": "C2/m", "property": "effective masses", "method": {"name": "r²SCAN+rVV10 without spin–orbit coupling or phonons, as the bare bands' conductivity masses, averaged over each edge's carriers at 300 K", "program": "The DFT code and BoltzTraP2 26.3.1"}, "notes": ["A carrier's mass is the harmonic mean over directions.", "The distance to the next band is the least at one k-point, among the states within 0.1 eV of the edge.", "A density-of-states mass is that of one band with both spins which would hold as many carriers.", "The moments are held in their order, which a real crystal may have lost at 300 K. Another order, even of nearly the same energy, can halve or double a heavy mass.", "Values are capped at 50 mₑ. A heavier mass is only rough, and the interpolation's noise can make it far too light.", "The magnetic cell is 4 times as large as the crystal's primitive cell. That folds the bands, so the next band can be the same one, brought from another wavevector.", "In reality an actinide's 5f bands are much changed by spin–orbit coupling and by correlation, which are left out, so the figures for any edge that is made of them are only a rough guide.", "The remaining notes are on the crystal's structure and ground state.", "A partly filled 5f shell has several states in r²SCAN, and a calculation can end in one that is up to 0.1 eV per atom above the lowest, with another gap and another ranking of the magnetic orders.", "Spin–orbit coupling, which is left out, splits the 5f bands of plutonium, and may change the band gap markedly.", "With moments on an open 5f shell, the gap in r²SCAN+rVV10 was typically one to two thirds of HSE06's in our tests, both without spin–orbit coupling, which may narrow them.", "r²SCAN+rVV10 can choose the wrong magnetic order, or give one to a crystal that really has none."], "caution": "Some of these results are doubtful; see the notes after them.", "values": {"electron_mass_mₑ": 14, "electron_masses_by_direction_mₑ": {"along a": 5.7, "along b": 27, "normal to the ab plane": "over 50"}, "electron_density_of_states_mass_mₑ": 6.4, "effective_density_of_conduction_states_at_300_K_per_cm3": 4.1e+20, "distance_to_the_next_conduction_band_of_its_spin_eV": 0.0, "distance_to_the_conduction_bottom_of_the_other_spin_eV": 0.0, "hole_mass_mₑ": 34, "hole_masses_by_direction_mₑ": {"along a": 22, "along b": 24, "normal to the ab plane": "over 50"}, "hole_density_of_states_mass_mₑ": 13, "effective_density_of_valence_states_at_300_K_per_cm3": 1.1e+21, "distance_to_the_next_valence_band_of_its_spin_eV": 0.0, "distance_to_the_valence_top_of_the_other_spin_eV": 0.01}, "structure": {"cell": {"a": 7.773, "b": 13.451, "c": 7.801, "beta": 109.34}, "sites": [["Na", "2a", 0, 0, 0], ["Na", "4g", 0, 0.3349, 0], ["Pu", "4h", 0, 0.1668, 0.5], ["Sb", "2d", 0, 0.5, 0.5], ["Te", "4i", 0.2517, 0, 0.7363], ["Te", "8j", 0.243, 0.3366, 0.7376]], "relaxed_in": "r²SCAN+rVV10", "starting_structure": "a calculated one from the Alexandria database"}, "ground_state": {"method": "r²SCAN+rVV10", "program": "dft", "energy_above_hull_meV_per_atom": 2, "magnetic_order": "ferrimagnetic"}, "notes_on_the_results": {"notes": ["Electrons: 5.67 mₑ along a, 27.4 along b and over 4300 normal to the ab plane, with a harmonic mean of 14.1. Their density-of-states mass, that of one band with both spins which would hold as many carriers as all their valleys do, is 6.43 mₑ. At the edge's own wavevector, the next band of its spin lies 0.02 eV higher. Among the states within 0.1 eV of the edge, that vertical distance falls to zero. The other spin's edge lies at about the same level.", "Holes: 22.1 mₑ along a, 24.2 along b and over 2800 normal to the ab plane, with a harmonic mean of 34.5. Their density-of-states mass, that of one band with both spins which would hold as many carriers as all their valleys do, is 12.6 mₑ. At the edge's own wavevector, the next band of its spin lies 0.02 eV lower. Among the states within 0.1 eV of the edge, that vertical distance falls to zero. The other spin's edge lies about 0.01 eV lower.", "The gap of these bands, 0.77 eV, is well under HSE06's, 1.90, so their edges may be other states than the real ones, or have other shapes.", "The remaining notes are on the crystal's structure and ground state.", "The ground state's moments on plutonium are the spins alone, without the orbital moments that spin–orbit coupling brings. The real moments on plutonium, and their order, may be quite different, or they may vanish.", "Its opposed Pu moments are equal, as in an antiferromagnet, and it counts as ferrimagnetic only because the cell that was calculated lacks the symmetry that relates their sites in the structure that is given.", "In its magnetic order, a distortion shifts atoms by up to 0.03 Å, which is averaged out in the structure that is given."], "on_the_method": {"known_error": "We have no test on magnets or on bands as narrow as its electrons' and holes', whose masses depend strongly on the functional, and whose real carriers often hop as small polarons."}}, "run_times": {"this_property": ["r²SCAN+rVV10 single point with band energies, with its SCF unconverged, 8 runs (48 atoms, 36 k-points, spin-polarised): from 26 min (bands at 1 k-point) to 78 min (bands at 160 k-points) on 16 vCPUs, summing to 6.9 h.", "r²SCAN+rVV10 single point with band energies, 8 runs (48 atoms, 36 k-points, spin-polarised): from 46 min (bands at 16 k-points) to 89 min (bands at 160 k-points) on 32 vCPUs (Intel Xeon), summing to 8.6 h.", "BoltzTraP2, band interpolation and Boltzmann transport (48 atoms, 50 bands, 97 irreducible k-points): 8 s on 4 vCPUs (AMD EPYC).", "Together these used 386 vCPU-hours."]}}